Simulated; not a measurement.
{"formula": "MgV2O6", "space_group": "C2/m", "property": "Bader charges", "method": {"name": "r²SCAN, with Bader's analysis of the density", "program": "our DFT code", "known_error": "In our tests on over 100 crystals, our DFT code's and VASP's mean charges of an element differed by 0.01 e in the median, and by about 0.3 e at most, in perchlorates, where our DFT code's match a calculation with all the electrons."}, "notes": ["Sites are numbered by element in the order of the structure's list, and are given only where an element's atoms differ by 0.05 e or more.", "A Bader charge is not an oxidation state: in a salt it's usually smaller, and in an alloy it also counts how the atoms share the space.", "Our own script averages the atoms' charges, and gives any maximum of the density on a bond between two like atoms of a non-metal or metalloid to those atoms.", "The remaining notes are on the crystal's structure and ground state.", "A crystal with this formula and space group has been made, but this one began from another, predicted structure, and needn't have the same arrangement of atoms.", "In our tests on thirteen oxides of pentavalent V, the gap in r²SCAN was from 13% narrower than the measured one to 30% wider, and more often wider."], "caution": "The crystal's structure or ground state is in some doubt; see the notes after the results.", "values": {"mean_charges_e": {"Mg": 1.79, "V": 2.31, "O": -1.07}, "charges_of_unlike_sites_e": {"O1": -0.97, "O2": -1.13, "O3": -1.11}, "mean_basin_volumes_Å3": {"Mg": 5.0, "V": 7.2, "O": 15.8}}, "structure": {"cell": {"a": 9.733, "b": 3.46, "c": 6.996, "beta": 98.61}, "sites": [["Mg", "2a", 0, 0, 0], ["V", "4i", 0.2523, 0, 0.6903], ["O", "4i", 0.1035, 0, 0.7694], ["O", "4i", 0.2217, 0, 0.392], ["O", "4i", 0.3791, 0, 0.8815]], "relaxed_in": "r²SCAN", "starting_structure": "a calculated one from the Alexandria database"}, "ground_state": {"method": "r²SCAN", "program": "our DFT code", "energy_above_hull_meV_per_atom": 19, "magnetic_order": "none"}, "notes_on_the_results": {"notes": ["The basins leave out 2% of the cell, where the density is under 0.001 electrons per bohr³.", "The remaining notes are on the crystal's structure and ground state.", "The crystal lies 19 meV per atom above another structure of this formula, one built by analogy with a form of NiV₂O₆, in space group C2/c.", "Another structure of this formula, a measured one (COD 1522587) in space group C2/m too but 13% smaller in volume, lies 6 meV per atom below the crystal."]}, "run_times": {"this_property": ["Our DFT code, r²SCAN single point with Bader charges (9 atoms, 384 k-points): 14 s on 4 vCPUs (AMD EPYC)."]}}